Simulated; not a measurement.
{"formula": "LaCu2AlS4", "space_group": "I222", "property": "large polarons", "method": {"name": "r²SCAN, by Fröhlich's model and Feynman's solution of it, from the band masses, the Born charges and the vibrations at Γ", "program": "dft", "known_error": "In our tests on six simple semiconductors and halides, the electrons' coupling lay within 20% of the value that follows from measurements in five (listed by Devreese, arXiv:cond-mat/0004497) and was half of it in CuCl (whose measured phonon we took from memory), and holes, edges of d or f bands and compounds of Pb, Bi or Po weren't tested."}, "notes": ["The remaining notes are on the crystal's structure and ground state.", "r²SCAN puts Cu's and Ag's filled d levels too high, so such a compound's gap is typically 0.6 to 1.1 eV too narrow, and can close."], "values": {"electron_frohlich_coupling": null, "electron_polaron_binding_meV": null, "electron_polaron_mass_m_e": null, "hole_frohlich_coupling": null, "hole_polaron_binding_meV": null, "hole_polaron_mass_m_e": null, "mean_longitudinal_polar_phonon_meV": null}, "structure": {"cell": {"a": 6.307, "b": 6.649, "c": 7.507}, "sites": [["La", "2a", 0, 0, 0], ["Cu", "4j", 0, 0.5, 0.1818], ["Al", "2c", 0, 0, 0.5], ["S", "8k", 0.2088, 0.1925, 0.3276]], "relaxed_in": "r²SCAN", "starting_structure": "a calculated one from the Alexandria database"}, "ground_state": {"method": "r²SCAN", "program": "dft", "energy_above_hull_meV_per_atom": 78, "magnetic_order": "none"}, "notes_on_the_results": {"notes": ["A vibration at Γ is imaginary, at 40i cm⁻¹, so the crystal would distort. That vibration's kinetic energy is 91% Cu. The model can't be solved with that vibration. ε∞, which doesn't depend on the vibrations, is 7.90."]}, "run_times": {"this_property": ["r²SCAN DFPT Γ-point phonons, permittivity and Born charges with their ground state (8 atoms, 144 k-points, further k-points of its own for the field's response): 42 s on 16 vCPUs (Intel Xeon).", "r²SCAN DFPT Γ-point phonons with their ground state (8 atoms, 576 k-points): 72 s on 16 vCPUs (Intel Xeon).", "r²SCAN single point with band energies, 6 runs (8 atoms, 144 k-points): from 9 s (bands at 1 k-point) to 26 s (bands at 99 k-points) on 4 vCPUs (Intel Xeon), summing to 88 s.", "Together these used 36 vCPU-minutes."]}}